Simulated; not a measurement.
{"formula": "Ba3Mg2Ag4", "space_group": "C2/m", "property": "relaxed structure and formation energy", "method": {"name": "r²SCAN", "program": "dft", "known_error": "On alloys and other crystals with few anions or none in our tests, it missed measured formation enthalpies by 0.05 eV per atom and volumes by 1.5% on average. Its competing phases and elements may have used any of our builds. Put on one zero, their energies agreed within 0.13 meV per atom in nine of ten, but about one magnetic run in fifty ended in another state."}, "notes": ["A learned potential took the relaxation's first steps, and DFT finished it. No distortion of lower symmetry was looked for, except any that an order of spins or orbitals brings, so the crystal may be unstable against one.", "The hull is built from a list of measured and predicted phases of these elements, in the same method. Most of those were relaxed by a learned potential and then loosely by DFT, which in a few left the potential's cell as it was.", "In our tests the cohesive energies of 22 transition metals missed by 0.4 eV per atom on average, and a compound carries its elements' errors in proportion.", "The states at the Fermi level are averaged over about 0.1 eV.", "A label such as Ba1 counts that element's sites, in the structure's order.", "The formation energy is relative to bcc Ba, hcp Mg and fcc Ag.", "Our list of phases has no other structure of this formula, so none was compared."], "values": {"formation_energy_eV_per_atom": -0.208, "energy_above_hull_meV_per_atom": 34, "cohesive_energy_eV_per_atom": 2.54, "band_gap_eV": 0.0, "states_at_fermi_level_per_eV_per_atom": 0.7, "unenhanced_sommerfeld_coefficient_mJ_per_K2_per_mol_of_atoms": 1.66, "density_g_per_cm3": 5.34, "volume_Å3_per_atom": 30.8, "magnetic_order": "none", "dimensions_of_bonding": 3, "is_polar": false, "nearest_neighbours_Å": {"Mg–Ag": 2.87, "Ba–Ag": 3.36}, "neighbours": {"Ba1": "8 Ag (4 at 3.61, 2 at 3.76 and 2 at 3.85 Å) and 4 Mg at 4.12 Å", "Ba2": "7 Ag at 3.36 to 3.57 Å, 4 Mg (2 at 3.59, 1 at 3.63 and 1 at 3.72 Å) and 1 Ba at 4.04 Å", "Mg": "4 Ag (2 at 2.87 and 2 at 2.95 Å), 6 Ba at 3.59 to 4.12 Å and 2 Mg at 3.74 Å", "Ag1": "3 Mg (2 at 2.87 and 1 at 2.95 Å), 1 Ag at 3.13 Å and 5 Ba (2 at 3.49, 2 at 3.57 and 1 at 3.85 Å)", "Ag2": "1 Mg at 2.95 Å, 2 Ag at 2.96 Å and 6 Ba at 3.36 to 3.76 Å"}, "lowest_mixture_of_other_formulas": [{"formula": "BaAg", "space_group": "Pnma", "share_of_atoms": 0.444, "formation_energy_eV_per_atom": -0.267, "structure_is_from": "the Materials Project"}, {"formula": "BaMg4Ag2", "space_group": "P4_2/mnm", "share_of_atoms": 0.389, "formation_energy_eV_per_atom": -0.191, "structure_is_from": "Alexandria"}, {"formula": "BaAg2", "space_group": "P6/mmm", "share_of_atoms": 0.167, "formation_energy_eV_per_atom": -0.291, "structure_is_from": "the Materials Project"}], "energy_above_that_mixture_meV_per_atom": 34}, "structure": {"cell": {"a": 12.591, "b": 4.879, "c": 9.642, "beta": 110.61}, "sites": [["Ba", "2a", 0, 0, 0], ["Ba", "4i", 0.3717, 0, 0.3023], ["Mg", "4i", 0.322, 0, 0.6511], ["Ag", "4i", 0.0921, 0, 0.4255], ["Ag", "4i", 0.2753, 0, 0.9303]], "relaxed_in": "r²SCAN", "before_relaxation": {"source": "a calculated one from the Alexandria database", "space_group": "C2/m", "cell": {"a": 12.492, "b": 4.963, "c": 9.681, "beta": 109.92}, "sites": [["Ba", "2a", 0, 0, 0], ["Ba", "4i", 0.3717, 0, 0.3039], ["Mg", "4i", 0.3224, 0, 0.6533], ["Ag", "4i", 0.0941, 0, 0.4231], ["Ag", "4i", 0.2757, 0, 0.93]]}}, "notes_on_the_results": {"notes": ["The BaAg₂ in the mixture lies 7 meV per atom below a measured form, which is in space group Imma (COD 2009180).", "The relaxed crystal is itself among the listed phases, one from Alexandria.", "No lower state came from starting with parallel or opposed spins."]}, "run_times": {"relaxation_and_ground_state": ["The learned potential PET-MAD, first guess at the structure, which DFT may not use (9 atoms): 11 s on 4 vCPUs (AMD EPYC).", "r²SCAN single point, 3 runs (9 atoms): from 11 s (120 k-points, light settings) to 20 s (36 k-points, spin-polarised) on 4 vCPUs (AMD EPYC), summing to 45 s.", "r²SCAN single point, 9 runs: from 11 s (9 atoms, 120 k-points, spin-polarised, light settings) to 27 s (18 atoms, 72 k-points, spin-polarised, light settings) on 16 vCPUs (AMD EPYC), summing to 2.3 min.", "r²SCAN relaxation (9 atoms, 144 k-points, 5 steps): 13 s on 16 vCPUs (AMD EPYC).", "r²SCAN single point with band energies (9 atoms, 192 k-points, bands at 229 k-points): 19 s on 16 vCPUs (AMD EPYC).", "Together these used 49 vCPU-minutes."]}}